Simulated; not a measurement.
{"formula": "CrO(AsO4)", "space_group": "P2_1/c", "property": "relaxed structure and formation energy", "method": {"name": "r²SCAN+U+rVV10 (U = 1 eV on Cr)", "program": "dft", "known_error": "On oxides and halides with a U in our tests, it missed measured formation enthalpies by 0.03 eV per atom and volumes by 2% on average. Its competing phases and elements may have used any of our builds. Put on one zero, their energies agreed within 0.13 meV per atom in nine of ten, but about one magnetic run in fifty ended in another state."}, "notes": ["The hull is built from a list of measured and predicted phases of these elements, in the same method. Most of those were relaxed by a learned potential and then loosely by DFT, which in a few left the potential's cell as it was.", "The energies of the metals with a U, and of O₂, F₂ and Cl₂, each have a shift that is fitted to measured formation enthalpies.", "A label such as O1 counts that element's sites, in the structure's order.", "The formation energy is relative to Cr's fitted energy, grey As and O₂'s fitted energy.", "Our list of phases has no other structure of this formula, so none was compared.", "In our tests on oxides, the gap in r²SCAN with a U missed measured ones by 0.5 eV on average, and was about as often too wide as too narrow.", "r²SCAN+U+rVV10 can choose the wrong magnetic order, or give one to a crystal that really has none."], "caution": "Some of these results are doubtful; see the notes after them.", "structure": {"cell": {"a": 6.236, "b": 7.985, "c": 8.81, "beta": 134.7}, "sites": [["Cr", "4e", 0.1161, 0.1703, 0.1595], ["As", "4e", 0.3853, 0.748, 0.8426], ["O", "4e", 0.0945, 0.1385, 0.6342], ["O", "4e", 0.1151, 0.6128, 0.6407], ["O", "4e", 0.242, 0.6261, 0.4066], ["O", "4e", 0.3212, 0.1355, 0.4426], ["O", "4e", 0.4847, 0.1333, 0.2363]], "relaxed_in": "r²SCAN+U+rVV10 (U = 1 eV on Cr)", "before_relaxation": {"source": "a guess, made by putting other elements into another crystal's structure, and relaxing or resizing it with learned potentials", "space_group": "P2_1/c", "cell": {"a": 6.286, "b": 8.465, "c": 8.861, "beta": 134.77}, "sites": [["Cr", "4e", 0.1181, 0.1813, 0.1536], ["As", "4e", 0.3828, 0.7471, 0.847], ["O", "4e", 0.1041, 0.1361, 0.6372], ["O", "4e", 0.1138, 0.6231, 0.638], ["O", "4e", 0.2256, 0.633, 0.3999], ["O", "4e", 0.3363, 0.1363, 0.4384], ["O", "4e", 0.4703, 0.137, 0.2174]]}}, "values": {"formation_energy_eV_per_atom": -1.513, "energy_above_hull_meV_per_atom": 55, "band_gap_eV": 1.51, "gap_is_direct": false, "least_direct_gap_eV": 1.53, "density_g_per_cm3": 4.41, "volume_Å3_per_atom": 11.14, "magnetic_order": "ferromagnetic", "kind_of_order_is_decided_in_this_method": true, "net_moment_μB_per_formula_unit": 1.0, "dimensions_of_bonding": 3, "is_polar": false, "nearest_neighbours_Å": {"Cr–O": 1.54, "As–O": 1.68}, "neighbours": {"Cr": "6 O (1 at 1.54, 4 at 1.86 to 1.98 and 1 at 2.27 Å) [CrO₆ octahedron, uneven bonds, angles 73 to 105°]", "As": "4 O (2 at 1.68, 1 at 1.69 and 1 at 1.72 Å) [AsO₄ tetrahedron]", "O1": "1 Cr at 1.54 Å", "O2": "1 As at 1.72 Å and 2 Cr at 1.98 and 2.27 Å", "O3, O4 and O5": "1 As at 1.68 to 1.69 Å and 1 Cr at 1.86 to 1.91 Å (As–O–Cr 125 to 127°)"}, "shortest_distances_of_other_pairs_Å": {"Cr–Cr": 3.42}, "lowest_mixture_of_other_formulas": [{"formula": "CrAsO4", "space_group": "Cmmm", "share_of_atoms": 0.857, "formation_energy_eV_per_atom": -1.829, "structure_is_by_analogy": true}, {"formula": "O2", "share_of_atoms": 0.143}], "energy_above_that_mixture_meV_per_atom": 55}, "notes_on_the_results": {"notes": ["DFT reaches this structure both by itself and after a learned potential has taken the relaxation's first steps. No distortion of lower symmetry was looked for, except any that an order of spins or orbitals brings, so the crystal may be unstable against one.", "Through its 6 O, Cr shares an edge with 1 Cr, and corners with 5 As. Through its 4 O, As shares corners with 5 Cr.", "The crystal's strongest bonds, judged by their lengths, formed layers before its relaxation, and now form a three-dimensional network. A bond that joins them, Cr–O, has shortened from 2.58 to 2.27 Å.", "Occupations of the d shells' natural orbitals, out of 1 for each spin, with U = 1 eV on Cr: Cr, majority 0.97, 0.47, 0.45, 0.44, 0.37 and minority 0.40, 0.35, 0.30, 0.29, 0.16.", "The electrons with a U may settle in several states, and this is the lowest that a search found in this cell.", "The band gap is indirect, from a point near k = (0.17, 0, 0.19) to a point near k = (0.5, 0.29, 0). Both edges of the gap belong to the majority spin. The least direct gap within one spin lies at a point near k = (0.5, 0.38, 0). Here k is in the reciprocal axes of the conventional cell."]}, "run_times": {"relaxation_and_ground_state": ["The learned potential PET-OMat, first guess at the structure, which DFT may not use (28 atoms): 14 s on 4 vCPUs (AMD EPYC).", "r²SCAN+U+rVV10 single point, 26 runs (spin-polarised): from 6 s (28 atoms, 3×3×3 k-mesh, light settings) to 52 s (28 atoms, 120 k-points) on 16 vCPUs (AMD EPYC), summing to 7.4 min.", "r²SCAN+U+rVV10 single point (28 atoms, 36 k-points, light settings): 18 s on 4 vCPUs (AMD EPYC).", "r²SCAN+U+rVV10 search for the lowest filling of the orbitals, 3 runs (28 atoms, 8 k-points, spin-polarised, light settings): 34 to 81 s each on 4 vCPUs (AMD EPYC), summing to 2.5 min.", "r²SCAN+U+rVV10 relaxation, 3 runs (28 atoms, spin-polarised): from 17 s (36 k-points, 3 steps) to 31 s (24 k-points, 11 steps) on 16 vCPUs (AMD EPYC), summing to 76 s.", "r²SCAN+U+rVV10 single point with band energies, 3 runs (28 atoms, 120 k-points, spin-polarised): from 24 s (bands at 27 k-points) to 40 s (bands at 98 k-points) on 16 vCPUs (AMD EPYC), summing to 91 s.", "Together these used 2.9 vCPU-hours."]}}